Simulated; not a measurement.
{"formula": "Tm3Fe2Ge3", "space_group": "Cmcm", "property": "Bader charges", "method": {"name": "r²SCAN, with Bader's analysis of the density", "program": "our DFT code", "known_error": "In our tests on ten compounds of lanthanides with 4f in the core, our DFT code's charge on the lanthanide was 0.03 to 0.08 e higher than VASP's, and no other element's differed by more."}, "notes": ["Sites are numbered by element in the order of the structure's list, and are given only where an element's atoms differ by 0.05 e or more.", "A range is over the atoms of one site, which the magnetic order or its distortion makes unlike.", "A Bader charge is not an oxidation state: in a salt it's usually smaller, and in an alloy it also counts how the atoms share the space.", "Our own script averages the atoms' charges, and gives any maximum of the density on a bond between two like atoms of a non-metal or metalloid to those atoms.", "Electrons between the atoms, as in an electride, count as an atom's unless the density has a maximum there.", "The remaining notes are on the crystal's structure and ground state.", "Tm is calculated as trivalent, with its 4f electrons held in the core, so their moment and levels are left out. Its PAW file is pslibrary's, regenerated with an added f projector that was set by agreement with VASP.", "r²SCAN puts the magnetic metals Cr, Fe and Co too low in energy beside many of their compounds, so one that has been made can seem unstable, most of all where that element is among its competing phases.", "r²SCAN can give a metal moments that are too large, or that the real one lacks, and can choose the wrong order."], "caution": "The crystal's structure or ground state is in some doubt; see the notes after the results.", "structure": {"cell": {"a": 4.168, "b": 10.508, "c": 13.762}, "sites": [["Tm", "4c", 0, 0.1409, 0.25], ["Tm", "8f", 0, 0.4203, 0.1114], ["Fe", "8f", 0, 0.2855, 0.5882], ["Ge", "4c", 0, 0.8387, 0.25], ["Ge", "8f", 0, 0.1184, 0.0422]], "relaxed_in": "r²SCAN", "starting_structure": "a calculated one from the Materials Project"}, "values": {"mean_charges_e": {"Tm": 1.5, "Fe": -0.25, "Ge": -1.33}, "charges_of_unlike_sites_e": {"Fe": {"from": -0.28, "to": -0.22}, "Ge1": -1.74, "Ge2": -1.13}, "mean_basin_volumes_Å3": {"Tm": 16.3, "Fe": 16.0, "Ge": 23.3}}, "ground_state": {"method": "r²SCAN", "program": "our DFT code", "energy_above_hull_meV_per_atom": 50, "magnetic_order_without_4f_moments": "ferrimagnetic"}, "notes_on_the_results": {"notes": ["The remaining notes are on the crystal's structure and ground state.", "In its magnetic order, a distortion shifts atoms by up to 0.07 Å, which is averaged out in the structure that is given."]}, "run_times": {"this_property": ["Our DFT code, r²SCAN single point with Bader charges (32 atoms, 144 k-points, spin-polarised): 4.6 min on 16 vCPUs (AMD EPYC)."]}}